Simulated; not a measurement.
{"formula": "NiFe3Sb2(PO4)6", "space_group": "R3", "property": "altermagnetism and spin splitting", "method": {"name": "r²SCAN+U (U = 2.4 eV on Ni and 2.5 eV on Fe)", "program": "dft", "known_error": "Its classing of a given order agreed with a second analysis for all 137 antiferromagnets in our tests, so it is as sure as the calculated order and structure."}, "notes": ["The values leave out spin–orbit coupling.", "The remaining notes are on the crystal's structure and ground state.", "In our tests on oxides, the gap in r²SCAN with a U missed measured ones by 0.5 eV on average, and was about as often too wide as too narrow.", "r²SCAN+U can choose the wrong magnetic order, or give one to a crystal that really has none."], "values": {"is_altermagnet": false, "largest_spin_moment_within_a_sphere_μB": 4.02}, "structure": {"cell": {"a": 8.621, "c": 21.364}, "sites": [["Ni", "3a", 0, 0, -0.0001], ["Fe", "3a", 0, 0, 0.2042], ["Fe", "3a", 0, 0, 0.5027], ["Fe", "3a", 0, 0, 0.7023], ["Sb", "3a", 0, 0, 0.3588], ["Sb", "3a", 0, 0, 0.8552], ["P", "9b", -0.0005, 0.2917, 0.1019], ["P", "9b", 0.0394, 0.666, 0.2664], ["O", "9b", -0.0019, 0.8019, 0.5408], ["O", "9b", 0.0039, 0.8042, 0.6595], ["O", "9b", 0.0051, 0.207, 0.0416], ["O", "9b", 0.0227, 0.1829, 0.7737], ["O", "9b", 0.0082, 0.8262, 0.2701], ["O", "9b", 0.1351, 0.4705, 0.828], ["O", "9b", 0.1617, 0.4898, 0.1003], ["O", "9b", 0.1758, 0.6931, 0.5941]], "relaxed_in": "r²SCAN+U (U = 2.4 eV on Ni and 2.5 eV on Fe)", "starting_structure": "a calculated one from the Materials Project"}, "ground_state": {"method": "r²SCAN+U", "program": "dft", "energy_above_hull_meV_per_atom": 87, "magnetic_order": "antiferromagnetic"}, "notes_on_the_results": {"notes": ["In the calculated order, spins are opposed in all of the Fe2–Fe3 pairs at 4.26 Å and in none of the Fe1–Ni pairs at 4.36 Å. An element's sites are numbered as they come in the structure. The real crystal's pattern can be another.", "It isn't an altermagnet, since a translation takes one spin's atoms to the other's, which makes the two spins' bands the same at every k-point. None of the orders that were searched is one."]}}